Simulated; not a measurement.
{"formula": "CaAlGeF", "space_group": "P4/nmm", "property": "lattice thermal conductivity", "of": {"temperature_K": 300}, "method": {"name": "the phonons' Boltzmann equation with three-phonon, four-phonon and isotope scattering, and wave-like tunnelling between branches, on forces from r²SCAN", "program": "The DFT code, phono3py 4.13 and FourPhonon 1.3, with our own scripts for the force constants", "known_error": "In our test of r²SCAN near 300 K on 44 crystals that are bonded in three dimensions, it lay typically 13% above single crystals' measured values and 50% above polycrystals', and one in ten was off by a factor of 2."}, "notes": ["The crystal is taken as perfectly ordered, and any mixing of its elements on one kind of site, as in a solid solution, would usually lower the conductivity, and greatly if their masses differ widely.", "The conductivity is a mean over directions, for the perfect lattice as it is at 0 K, whether or not that survives to this temperature.", "The force constants were fitted to the forces in 90 randomly displaced supercells, without the long-range forces of Born charges, for which the crystal's gap in r²SCAN is too narrow.", "The strongest bonds set the cubic forces' share, which says little of a loosely held atom.", "The carriers' medians are weighted by the heat that each mode carries, and that of the free path needn't be the product of the other two. These medians follow whichever modes still carry the heat, so more scattering can raise them.", "The carriers' speed along a direction is only its part that way, and the figures that name no direction are of the mean.", "Branches are counted from the lowest at each wavevector.", "The phonons' mesh has 1,183 wavevectors, and a listed mode's share of the heat is that of all its equivalent wavevectors together. The modes nearest Γ also stand for the longer waves that the mesh misses, so their shares, and those of the lowest frequencies, depend on the mesh.", "Tunnelling between branches is in the conductivity, and is left out of the shares of the heat and of the medians.", "Wavevectors q are in the reciprocal axes of the conventional cell."], "caution": "The crystal's structure or ground state is in some doubt; see the notes after the results.", "structure": {"origin_choice": 2, "cell": {"a": 4.002, "c": 8.962}, "sites": [["Ca", "2c", 0.25, 0.25, 0.3614], ["Al", "2a", 0.75, 0.25, 0], ["Ge", "2c", 0.25, 0.25, 0.8209], ["F", "2b", 0.75, 0.25, 0.5]], "relaxed_in": "r²SCAN", "starting_structure": "a calculated one from the Alexandria database"}, "values": {"conductivity_W_per_m_K": 5.5, "conductivity_by_axis_W_per_m_K": {"a": 6.8, "b": 6.8, "c": 2.8}, "isotopically_pure_conductivity_W_per_m_K": 5.6, "conductivity_in_100_nm_grains_W_per_m_K": 4.3, "conductivity_by_axis_within_one_100_nm_grain_W_per_m_K": {"a": 5.6, "b": 5.6, "c": 1.7}, "frequency_below_which_heat_is_carried_in_100_nm_grains_cm-1": {"50%": 106, "90%": 278}, "percent_of_heat_by_the_lowest_three_branches_in_100_nm_grains": 45, "lattice_thermal_diffusivity_mm2_per_s": 2.6, "isochoric_heat_capacity_MJ_per_m3_K": 2.1, "heat_carriers": {"median_free_path_nm": 10, "median_speed_km_per_s": 2.6, "median_lifetime_ps": 4.4, "percent_of_heat_capacity_that_carries_half_the_heat": 4.0}, "heat_carriers_along_the_best_direction": {"median_speed_km_per_s": 1.9, "median_lifetime_ps": 3.6, "percent_of_heat_capacity_that_carries_half_the_heat": 3.5}, "heat_carriers_along_the_worst_direction": {"median_speed_km_per_s": 2.2, "median_lifetime_ps": 16, "percent_of_heat_capacity_that_carries_half_the_heat": 0.21}, "frequency_below_which_heat_is_carried_cm-1": {"50%": 84, "90%": 264}, "percent_of_heat_by_frequency_cm-1": {"0 to 50": 29, "50 to 100": 29, "100 to 150": 21, "150 to 200": 4, "200 to 250": 5, "250 to 300": 8, "over 300": 5}, "percent_of_heat_by_branch": {"1": 13, "2": 18, "3": 24, "4": 4, "5": 8, "6": 5, "7 to 24": 28}, "modes_that_carry_the_most_heat": [{"branch": 3, "at": "q = (1/13, 0, 0)", "equivalent_wavevectors": 4, "frequency_cm-1": 38, "speed_km_per_s": 5.9, "lifetime_ps": 33, "percent_of_heat": 4.2}, {"branch": 3, "at": "q = (0, 0, 1/7)", "equivalent_wavevectors": 2, "frequency_cm-1": 25, "speed_km_per_s": 4.6, "lifetime_ps": 120, "percent_of_heat": 3.7}, {"branch": 3, "at": "q = (1/13, 0, 1/7)", "equivalent_wavevectors": 8, "frequency_cm-1": 45, "speed_km_per_s": 5.4, "lifetime_ps": 14, "percent_of_heat": 2.4}, {"branch": 2, "at": "q = (1/13, 0, 1/7)", "equivalent_wavevectors": 8, "frequency_cm-1": 25, "speed_km_per_s": 2.9, "lifetime_ps": 39, "percent_of_heat": 1.9}, {"branch": 2, "at": "q = (1/13, 0, 0)", "equivalent_wavevectors": 4, "frequency_cm-1": 18, "speed_km_per_s": 2.8, "lifetime_ps": 62, "percent_of_heat": 1.7}, {"branch": 3, "at": "q = (1/13, 1/13, 0)", "equivalent_wavevectors": 4, "frequency_cm-1": 48, "speed_km_per_s": 5.1, "lifetime_ps": 18, "percent_of_heat": 1.4}, {"branch": 3, "at": "q = (1/13, 1/13, 1/7)", "equivalent_wavevectors": 8, "frequency_cm-1": 53, "speed_km_per_s": 4.9, "lifetime_ps": 11, "percent_of_heat": 1.4}, {"branch": 1, "at": "q = (1/13, 0, 1/7)", "equivalent_wavevectors": 8, "frequency_cm-1": 23, "speed_km_per_s": 2.8, "lifetime_ps": 27, "percent_of_heat": 1.2}], "heat_capacity_weighted_anharmonic_linewidth_percent_of_frequency": 1.8, "cubic_forces_at_classical_thermal_displacements_percent_of_harmonic": 20, "four_phonon_percent_of_heat_carrying_phonons_scattering": 10, "tunnelling_percent_of_conductivity": 4}, "ground_state": {"method": "r²SCAN", "program": "dft", "energy_above_hull_meV_per_atom": 42, "magnetic_order": "none"}, "notes_on_the_results": {"notes": ["The conductivity would be 13% higher without four-phonon scattering, and 3% lower in the relaxation-time approximation.", "Our own correction for the longest sound waves, which phono3py's mesh samples poorly, gives 8% of the conductivity.", "The grains' walls are taken to scatter every phonon. The conductivity in grains includes 0.20 W/(m K) of tunnelling, which was calculated again with the walls' scattering added to the modes' widths. The values by axis within one grain include tunnelling.", "Tunnelling isn't calculated again for the mean values without four-phonon scattering and with one isotope of each element, but is held at 0.20 W/(m K).", "By the fitted force constants, the lowest optical mode at Γ is 82 cm⁻¹, moving the atoms mostly perpendicular to c, with 44% of its kinetic energy on Ca, 24% on Ge, 19% on F and 13% on Al; and the lowest mode of the waves that double the cell, at Z, is 50 cm⁻¹, moving the atoms mostly perpendicular to c, with 70% of its kinetic energy on Ge and 30% on Al. A mode can be low because its atoms are heavy, so these shares needn't show which atom is held most loosely.", "A separate calculation of its harmonic spectrum, by frozen waves, found no imaginary mode at its own wavevectors.", "The remaining notes are on the crystal's structure and ground state.", "In r²SCAN, a gap as narrow as this crystal's is often half the real one, or less."]}, "run_times": {"this_property": ["Drawing of randomly displaced supercells: 1 s on 4 vCPUs (AMD EPYC).", "r²SCAN single point, 94 runs: from 10 s (24 atoms, 45 k-points) to 56 s (40 atoms, 4×4×4 k-mesh) on 16 vCPUs, summing to 38 min.", "phono3py and FourPhonon, phonon Boltzmann transport with three-phonon scattering and randomly sampled four-phonon processes, after a fit of force constants to given forces (8 atoms, 1,183 three-phonon q-points): 2.4 min on 16 vCPUs (AMD EPYC).", "Together these used 11 vCPU-hours."]}}